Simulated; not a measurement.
{"material": "amorphous SiO₂/largely crystalline HfO₂ with an oxide layer of 50% Al and 50% In", "family": "dipole layers between amorphous silica and largely crystalline hafnia", "design": {"dopant": "Al", "codopant": "In", "share": 50}, "added_cations_1e14_per_cm2": {"Al": 3.63, "In": 3.63}, "method": "Learned potentials made this structure. NEP89 quenched the two films, and PET-MAD relaxed them, and then, with every mass set to 25 u, melted the middle of the stack at 5000 K, held it at 3200 K for 4.5 ps, cooled it to 1400 K in 9 ps and then to 100 K, and relaxed it. r²SCAN at 500 eV (PAW, Γ point, dipole correction) then relaxed it for up to 12 steps, towards 0.12 eV/Å. Atoms tagged 0 stayed where the potentials put them, and those tagged 2 moved as one body. The undoped stacks' and crystalline oxides' values were calculated beforehand in the DFT code, with the same PAW files. A threshold shift is the vacuum step of a blank, which is the same stack with a layer of HfO₂, less this stack's.", "check_against_measurements": "This method missed its check: for six elements, differences between mean shifts were 0.32 V off, where 0.25 was allowed and predicting no change gives 0.44. That supports a large change's direction, and not its size. The other quantities are unchecked. Measured with Al alone, in other stacks: +40 mV for each 10¹⁴/cm² (Suarez-Segovia et al., IEEE Electron Device Letters), and +0.12 V for 0.56 nm of its oxide (Zheng et al., IEEE Transactions on Electron Devices, 2022). No measured shift was compared for In.", "limits": "There is no silicon channel, gate metal or fixed charge, and the layer was put at the interface by hand. The potentials have no explicit long-range electrostatics. PET-MAD's energies favour large dipoles more than r²SCAN's do, so it probably exaggerates differences between layers. The slab's free faces can set its gap. The melt's height is fixed by an assumed volume for each oxide, which the added thickness mostly repeats.", "note": "This is one small glass. Its step scatters from glass to glass by 0.6 to 1.2 V, depending on the layer, so only the mean of many is a prediction. A state's shares are as the DFT code divides it among the atoms, and another division would give other shares.", "zero_of_the_shifts": "The blank only adds HfO₂ to HfO₂, which should shift nothing, yet its vacuum step lies 0.26 ± 0.05 V from that of the stack with no layer, for an unknown cause. So the zero of these shifts is unsure by about that much, and those from the blank were mostly more negative than the measured ones.", "threshold_shift_of_all_cells_V": {"mean": 0.037, "standard_error": 0.075, "cells": 128, "mean_from_the_stack_with_no_layer": 0.302}, "r2SCAN": {"vacuum_step_hafnia_less_silica_eV": -1.253, "slab_gap_eV": 3.202, "highest_filled_state_shares": {"O": 0.95, "Si": 0.0, "Hf": 0.02, "In": 0.01, "Al": 0.01}, "lowest_empty_state_shares": {"O": 0.46, "Si": 0.02, "Hf": 0.08, "In": 0.42, "Al": 0.01}, "threshold_shift_V": 0.284, "largest_force_left_eV_per_angstrom": 0.266, "dopants": {"Al": {"effective_coordination_number": 4.35, "oxygen_bond_angstrom": 1.798, "share_of_its_oxygens_on_Si": 0.21, "share_of_its_oxygens_on_Hf": 0.57}, "In": {"effective_coordination_number": 4.28, "oxygen_bond_angstrom": 2.098, "share_of_its_oxygens_on_Si": 0.5, "share_of_its_oxygens_on_Hf": 0.31}}, "Si_O_Si_bridges": 44, "oxygens_on_one_Si": 8, "O_O_bonds": 0}, "structure_from_the_learned_potentials": {"cell_angstrom": [10.5, 10.5, 29.0], "elements": "O O O Si O O Si O O Si Si Si O O Si Si O Si O Si O Si Si Si O O Si O Si O O O Si Si O O Si O O Si O O Si O O O O O O O O O O Si O Si Si O O Si O O O O O O O O Si O O O O Hf Hf O O O O O O O O Hf Hf O O Hf O O O Hf O O O O Hf Hf O O O O Hf O Hf O O O Hf O Hf Hf O O O O O Hf Hf Hf O O O Hf Hf O O Hf O Hf O O O Hf O Hf O O O O Hf O Hf O O In O Al O O O O O O O In O Al O Al Al In In O", "tags": "01101111001111000100001000001101110101111011110100001100111001111000101021211221222121121211111111222211122221221211122112212211122222112112221111111111111111111111", "positions_angstrom": [[9.99, 1.163, 5.467], [6.572, 1.059, 10.963], [6.53, 7.814, 12.291], [6.334, 0.602, 7.257], [10.367, 8.503, 9.407], [7.723, 5.337, 13.066], [8.203, 4.1, 12.095], [0.602, 9.47, 11.642], [8.33, 4.993, 7.96], [7.31, 4.896, 9.224], [10.373, 1.591, 9.326], [4.059, 8.842, 9.758], [8.551, 10.293, 12.535], [0.109, 2.814, 10.329], [10.016, 8.405, 7.848], [2.273, 7.023, 7.077], [2.165, 5.665, 6.179], [7.577, 7.654, 11.055], [5.89, 4.426, 8.543], [10.462, 2.546, 6.256], [2.137, 4.033, 8.248], [7.879, 7.685, 6.034], [3.516, 3.553, 11.769], [8.198, 4.75, 6.343], [9.816, 9.944, 7.347], [5.176, 10.099, 6.705], [4.969, 8.501, 6.927], [7.59, 0.715, 6.239], [7.805, 2.778, 14.57], [7.336, 6.401, 10.026], [8.616, 7.689, 7.471], [4.146, 2.061, 11.495], [0.641, 3.984, 11.263], [9.73, 9.204, 12.479], [2.608, 6.528, 8.602], [7.709, 3.977, 10.534], [9.007, 10.452, 6.022], [1.909, 3.439, 12.115], [3.58, 4.516, 10.416], [7.603, 0.168, 10.087], [5.021, 10.13, 12.513], [3.49, 7.952, 6.483], [5.039, 8.473, 12.514], [9.092, 7.71, 11.808], [9.001, 0.927, 9.854], [7.588, 1.336, 15.197], [8.546, 9.016, 5.27], [9.833, 4.478, 12.112], [6.987, 0.029, 8.622], [0.841, 7.789, 7.126], [8.214, 6.169, 5.5], [1.482, 3.083, 5.896], [4.295, 8.009, 11.128], [5.021, 0.716, 11.274], [6.249, 7.796, 6.189], [5.566, 3.624, 7.144], [2.424, 5.124, 9.421], [7.628, 9.068, 10.325], [1.022, 0.475, 9.51], [2.477, 4.132, 6.664], [10.492, 2.224, 7.839], [7.917, 2.751, 12.925], [4.45, 10.404, 9.984], [2.443, 8.879, 9.601], [5.762, 6.043, 15.926], [5.664, 2.043, 7.457], [4.088, 3.887, 6.516], [4.992, 8.235, 8.516], [1.016, 9.459, 10.065], [6.736, 4.058, 6.096], [1.102, 5.256, 10.361], [9.41, 3.754, 5.913], [3.568, 0.327, 21.716], [9.118, 0.256, 19.604], [2.156, 5.584, 22.201], [0.418, 5.63, 16.492], [2.4, 3.694, 18.128], [8.776, 2.085, 23.68], [8.778, 9.081, 23.682], [1.033, 6.311, 13.833], [1.041, 0.334, 21.916], [6.292, 3.835, 21.916], [0.719, 9.085, 23.728], [6.524, 5.313, 18.094], [10.072, 0.333, 23.308], [10.213, 2.046, 19.913], [6.585, 3.838, 14.979], [2.157, 9.084, 22.201], [4.901, 5.75, 19.339], [8.777, 5.585, 23.683], [2.385, 0.336, 18.035], [9.011, 3.76, 19.642], [7.664, 2.124, 20.131], [9.961, 8.857, 14.043], [7.633, 5.449, 19.951], [9.138, 3.559, 15.128], [3.746, 7.473, 19.552], [6.363, 2.026, 18.522], [8.82, 7.328, 21.723], [3.527, 9.082, 23.674], [8.82, 0.329, 21.725], [0.718, 2.085, 23.729], [1.107, 9.085, 18.056], [4.932, 2.103, 19.939], [1.253, 5.379, 18.39], [6.293, 0.336, 21.915], [3.567, 3.831, 21.718], [1.039, 3.834, 21.913], [4.82, 7.334, 23.303], [10.336, 3.598, 17.908], [7.408, 9.085, 22.209], [2.155, 2.085, 22.2], [8.193, 5.574, 16.692], [5.966, 2.084, 23.729], [2.476, 5.443, 20.099], [7.334, 9.019, 16.311], [7.718, 3.589, 18.082], [4.82, 0.333, 23.301], [10.072, 3.833, 23.307], [1.144, 1.956, 18.479], [5.214, 3.69, 17.933], [1.042, 7.333, 21.915], [6.293, 7.335, 21.918], [3.857, 3.865, 19.565], [4.82, 3.834, 23.302], [5.967, 5.584, 23.73], [7.292, 7.329, 18.199], [6.366, 9.271, 18.286], [4.638, 8.14, 17.718], [7.407, 2.085, 22.208], [3.525, 2.082, 23.671], [3.527, 5.585, 23.673], [0.72, 5.583, 23.727], [10.072, 7.333, 23.307], [2.425, 9.151, 19.96], [8.957, 7.414, 19.54], [3.569, 7.33, 21.716], [5.006, 9.117, 19.91], [10.258, 8.997, 19.763], [8.817, 3.832, 21.725], [7.407, 5.585, 22.21], [5.966, 9.086, 23.729], [3.777, 0.301, 19.577], [7.701, 9.089, 20.017], [1.84, 8.299, 16.13], [8.149, 9.957, 14.635], [10.138, 5.628, 19.544], [1.452, 6.657, 15.452], [4.313, 4.195, 12.991], [2.411, 2.021, 20.063], [10.417, 0.355, 17.971], [3.037, 5.87, 15.78], [7.658, 0.423, 18.239], [4.45, 7.935, 13.886], [5.152, 0.436, 18.006], [9.63, 6.482, 13.445], [8.2, 7.07, 14.837], [7.243, 5.562, 14.958], [2.043, 7.217, 18.396], [8.306, 7.51, 16.591], [9.574, 4.45, 16.531], [4.015, 7.769, 15.851], [4.47, 4.719, 14.891], [9.748, 7.898, 17.599]]}, "structure_after_r2SCAN": {"cell_angstrom": [10.5, 10.5, 29.0], "elements": "O O O Si O O Si O O Si Si Si O O Si Si O Si O Si O Si Si Si O O Si O Si O O O Si Si O O Si O O Si O O Si O O O O O O O O O O Si O Si Si O O Si O O O O O O O O Si O O O O Hf Hf O O O O O O O O Hf Hf O O Hf O O O Hf O O O O Hf Hf O O O O Hf O Hf O O O Hf O Hf Hf O O O O O Hf Hf Hf O O O Hf Hf O O Hf O Hf O O O Hf O Hf O O O O Hf O Hf O O In O Al O O O O O O O In O Al O Al Al In In O", "tags": "01101111001111000100001000001101110101111011110100001100111001111000101021211221222121121211111111222211122221221211122112212211122222112112221111111111111111111111", "positions_angstrom": [[9.99, 1.163, 5.467], [6.652, 0.958, 10.967], [6.68, 7.853, 12.304], [6.334, 0.602, 7.257], [10.404, 8.491, 9.396], [7.591, 5.018, 12.782], [8.25, 3.838, 11.918], [0.749, 9.39, 11.599], [8.33, 4.993, 7.96], [7.31, 4.896, 9.224], [10.425, 1.535, 9.297], [4.11, 8.841, 9.751], [8.7, 10.101, 12.492], [0.184, 2.717, 10.331], [10.016, 8.405, 7.848], [2.273, 7.023, 7.077], [2.165, 5.665, 6.179], [7.662, 7.606, 11.024], [5.89, 4.426, 8.543], [10.462, 2.546, 6.256], [2.137, 4.033, 8.248], [7.879, 7.685, 6.034], [3.584, 3.513, 11.83], [8.198, 4.75, 6.343], [9.816, 9.944, 7.347], [5.176, 10.099, 6.705], [4.969, 8.501, 6.927], [7.59, 0.715, 6.239], [7.958, 2.274, 14.281], [7.323, 6.34, 10.053], [8.616, 7.689, 7.471], [4.262, 2.05, 11.484], [0.725, 3.885, 11.256], [9.886, 9.033, 12.389], [2.608, 6.528, 8.602], [7.806, 3.83, 10.355], [9.007, 10.452, 6.022], [1.972, 3.311, 12.101], [3.61, 4.516, 10.477], [7.667, 0.099, 10.054], [5.077, 10.091, 12.492], [3.49, 7.952, 6.483], [5.143, 8.441, 12.458], [9.214, 7.57, 11.669], [9.071, 0.841, 9.83], [7.52, 0.886, 14.954], [8.546, 9.016, 5.27], [9.863, 4.339, 12.064], [6.987, 0.029, 8.622], [0.841, 7.789, 7.126], [8.214, 6.169, 5.5], [1.482, 3.083, 5.896], [4.436, 7.971, 11.07], [5.089, 0.684, 11.265], [6.249, 7.796, 6.189], [5.566, 3.624, 7.144], [2.465, 5.11, 9.437], [7.71, 8.99, 10.239], [1.089, 0.426, 9.434], [2.477, 4.132, 6.664], [10.492, 2.224, 7.839], [8.078, 2.415, 12.648], [4.472, 10.404, 9.98], [2.508, 8.834, 9.577], [5.961, 5.559, 15.667], [5.664, 2.043, 7.457], [4.088, 3.887, 6.516], [4.992, 8.235, 8.516], [1.091, 9.424, 10.013], [6.736, 4.058, 6.096], [1.134, 5.187, 10.374], [9.41, 3.754, 5.913], [3.871, -0.326, 21.262], [9.402, -0.371, 19.166], [2.459, 4.931, 21.747], [0.61, 5.024, 16.031], [2.664, 3.023, 17.626], [9.079, 1.432, 23.226], [9.081, 8.428, 23.228], [1.316, 5.951, 13.457], [1.344, -0.319, 21.462], [6.595, 3.182, 21.462], [1.022, 8.432, 23.274], [6.798, 4.736, 17.669], [10.375, -0.32, 22.854], [10.511, 1.416, 19.481], [6.815, 3.379, 14.722], [2.46, 8.431, 21.747], [5.172, 5.038, 18.9], [9.08, 4.932, 23.229], [2.656, -0.29, 17.602], [9.276, 3.128, 19.195], [7.947, 1.483, 19.636], [10.109, 8.535, 13.912], [7.923, 4.802, 19.527], [9.386, 2.816, 14.82], [3.991, 6.821, 19.145], [6.666, 1.374, 17.947], [9.123, 6.675, 21.269], [3.83, 8.429, 23.22], [9.123, -0.324, 21.271], [1.021, 1.432, 23.275], [1.381, 8.468, 17.613], [5.255, 1.533, 19.371], [1.545, 4.74, 17.877], [6.596, -0.317, 21.461], [3.87, 3.178, 21.264], [1.342, 3.181, 21.459], [5.123, 6.681, 22.849], [10.583, 2.977, 17.471], [7.711, 8.432, 21.754], [2.458, 1.432, 21.746], [8.435, 5.009, 16.229], [6.269, 1.431, 23.275], [2.742, 4.748, 19.626], [7.451, 8.403, 16.006], [7.941, 3.007, 17.636], [5.122, -0.32, 22.847], [10.375, 3.18, 22.853], [1.406, 1.318, 18.035], [5.384, 3.082, 17.205], [1.344, 6.68, 21.461], [6.596, 6.682, 21.464], [4.1, 3.209, 19.085], [5.123, 3.181, 22.848], [6.27, 4.93, 23.276], [7.577, 6.691, 17.834], [6.619, 8.623, 17.964], [4.889, 7.479, 17.422], [7.71, 1.432, 21.754], [3.828, 1.429, 23.217], [3.83, 4.932, 23.218], [1.023, 4.93, 23.273], [10.375, 6.68, 22.853], [2.721, 8.527, 19.523], [9.294, 6.782, 19.122], [3.872, 6.677, 21.262], [5.276, 8.497, 19.563], [10.55, 8.376, 19.356], [9.12, 3.179, 21.271], [7.71, 4.932, 21.756], [6.269, 8.433, 23.275], [4.056, -0.336, 19.13], [8.001, 8.458, 19.596], [2.082, 7.69, 15.799], [8.169, 9.513, 14.456], [10.426, 4.999, 19.053], [1.727, 6.059, 15.106], [4.298, 4.032, 13.167], [2.719, 1.397, 19.604], [10.673, -0.269, 17.531], [3.212, 5.234, 15.713], [7.93, -0.221, 17.802], [4.521, 7.867, 13.776], [5.42, -0.237, 17.567], [9.898, 6.279, 13.209], [8.37, 6.631, 14.492], [7.334, 5.147, 14.555], [2.252, 6.595, 18.058], [8.535, 6.945, 16.234], [9.783, 3.845, 16.114], [4.273, 7.106, 15.561], [4.705, 3.859, 15.162], [9.994, 7.325, 17.176]]}, "run_times": ["melt and quench of 2 cells with the learned potential PET-MAD, 64 runs (164 atoms): 1,983 to 5,738 s each on 4 vCPUs (AMD EPYC, Intel Xeon).", "r²SCAN relaxation, 128 runs (164 atoms): 97 to 1,461 s each on 16 vCPUs (AMD EPYC, Intel Xeon).", "HSE06 single point, 4 runs (164 atoms): 412 to 609 s each on 16 vCPUs (AMD EPYC)."]}